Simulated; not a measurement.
{"formula": "NaPbTaO5", "space_group": "C2/c", "property": "spin–orbit splittings at the band edges", "method": {"name": "r²SCAN with spin–orbit coupling", "program": "dft", "known_error": "In our tests on 11 semiconductors with no atom heavier than tellurium, r²SCAN's split-off energies were typically 5% under the measured ones (in Carrier and Wei, arXiv:cond-mat/0403409), while its gaps are usually too narrow, and its spin splittings have had only one test against measurement (Sakano et al., arXiv:1205.3005)."}, "notes": ["The bands, and so the gap, were made self-consistent with spin–orbit coupling, with no atom moved.", "The crystal has an inversion, which with time reversal keeps every level twofold, so no band's spins are split.", "Coordinates of k are in the reciprocal axes of the conventional cell.", "The remaining notes are on the crystal's structure and ground state.", "The gap in r²SCAN is typically 20 to 30% too narrow, by our tests."], "structure": {"cell": {"a": 6.873, "b": 9.724, "c": 7.591, "beta": 112.55}, "sites": [["Na", "4e", 0, 0.3062, 0.25], ["Pb", "4e", 0, 0.6969, 0.25], ["Ta", "4a", 0, 0, 0], ["O", "4e", 0, 0.055, 0.25], ["O", "8f", 0.1287, 0.1834, 0.5996], ["O", "8f", 0.2144, 0.427, 0.9482]], "relaxed_in": "r²SCAN", "starting_structure": "a guess, made by putting other elements into a known structure and scaling its cell"}, "values": {"r²SCAN_gap_without_the_coupling_eV": 1.62, "r²SCAN_gap_with_the_coupling_eV": 1.64, "valence_top_at": "near k = (0.22, 0, −0.17)", "conduction_bottom_at": "Γ", "valence_spin_splitting_meV": 0, "valence_spin_splitting_coefficient_α_eV_Å": 0, "conduction_spin_splitting_meV": 0, "conduction_spin_splitting_coefficient_α_eV_Å": 0}, "ground_state": {"method": "r²SCAN", "program": "dft", "energy_above_hull_meV_per_atom": 149, "magnetic_order": "none"}, "notes_on_the_results": {"notes": ["Without the coupling, neither edge is a threefold level that lies clear of the other bands, so no split-off energy is given."]}, "run_times": {"this_property": ["r²SCAN+SOC single point with band energies (16 atoms, 45 k-points, with a search for the band edges over many further k-points): 17 s on 16 vCPUs (Intel Xeon)."]}}